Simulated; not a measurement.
{"formula": "Pd8In2Sb", "space_group": "C2/m", "property": "optical response and colour of a metal", "method": {"name": "r²SCAN", "program": "dft", "known_error": "In our tests on 21 metals, its reflectance near 633 nm missed the measured one by 4 percentage points in the median, but by 19 to 28 in copper, TiN and AuAl₂, and in an earlier test by 38 in VN."}, "notes": ["The spectrum is that of independent particles, without local fields or spin–orbit coupling. The free electrons' damping isn't calculated, but taken as 0.1 eV. The transitions between bands are smeared by 0.1 eV, and their lifetimes, which would smooth peaks and dips, are left out.", "A reflectance is a flat surface's at normal incidence, and the colour is that of its mirror reflection in daylight. They and ε are means over polarisations. The film is free-standing and has that mean ε, and the sunlight is AM1.5G. The sphere is far smaller than the wavelength, and a value for a range is a mean over photon energy.", "The lowest plasmon is taken as the first energy at which ε₁ rises through zero with an ε₂ under 2, or under 5 if that zero is sharp."], "structure": {"cell": {"a": 14.427, "b": 4.214, "c": 6.096, "beta": 103.83}, "sites": [["Pd", "4i", 0.0919, 0, 0.4515], ["Pd", "4i", 0.1718, 0, 0.9183], ["Pd", "4i", 0.3449, 0, 0.7918], ["Pd", "4i", 0.4655, 0, 0.2579], ["In", "4i", 0.2871, 0, 0.3392], ["Sb", "2a", 0, 0, 0]], "relaxed_in": "r²SCAN", "starting_structure": "a calculated one from the Alexandria database"}, "values": {"unscreened_plasma_energy_of_free_electrons_eV": 5.58, "least_unscreened_plasma_energy_over_polarisations_eV": 5.39, "polarisation_of_plasmon_and_onset": "none, as they are those of the mean ε", "lowest_plasmon_eV": null, "interband_onset_eV": null, "reflectance_percent": {"450 nm": 48, "550 nm": 54, "633 nm": 59, "650 nm": 59}, "permittivity_at_633_nm": {"ε1": -6.2, "ε2": 14}, "interband_ε2": {"0.5 eV": 59, "0.75 eV": 34, "1 eV": 20, "1.25 eV": 18, "1.5 eV": 15, "2 eV": 13, "3 eV": 9.7, "5 eV": 6.2}, "plasmonic_quality_−ε1/ε2_at_633_nm": 0.46, "colour_CIELAB": {"L*": 79, "a*": 1, "b*": 6, "C*": 6}, "sunlight_absorbed_by_an_opaque_piece_percent": 35, "daylight_through_a_10_nm_film_percent": 34, "width_of_hyperbolic_range_eV": 0.0, "absorption_of_a_small_sphere_in_water_um2_per_um3": {"400 to 700 nm": 23, "700 to 1350 nm": 5.8}, "mean_interband_ε2_from_800_to_2500_nm": 26}, "ground_state": {"method": "r²SCAN", "program": "dft", "energy_above_hull_meV_per_atom": 58, "magnetic_order": "none"}, "notes_on_the_results": {"notes": ["The free electrons' plasma energy is 5.58 eV (5.9 at 5° from c, 5.4 along b and 5.4 nearly perpendicular to the bc plane). The mean ε₁ first rises through zero at 4.42 eV, but with an ε₂ of 6.4 that is too damped to count as a plasmon. The mean ε has no plasmon up to 24 eV.", "The mean ε₂ of the transitions between bands is already over 1 at 0.3 eV, the lowest energy that is looked at, so no onset is given.", "At 633 nm, depending on the polarisation, the reflectance runs from 57 to 62%, a contrast of 5 points.", "The absorption of a small sphere of it in water has no strong, clear peak between 0.5 and 5 eV, but rises to 67 μm² per μm³ by 5 eV. The sphere's plasmon needs ε₁ near −3.5 and a small ε₂.", "From 4.21 eV to 8 eV, the highest that is looked at, ε₁ is negative for one polarisation and positive for another. But to count as hyperbolic it has to be larger in size than ε₂ in both, and no such range is 0.05 eV wide. Within that stretch it comes nearest at 4.73 eV, where ε is −0.66 + 7.2i at 31° from a and 0.55 + 6.2i at 17° from c."]}, "run_times": {"this_property": ["r²SCAN single point with independent-particle optics (11 atoms, 360 k-points, 180-point k-mesh for the optics, 189 bands, k·p interpolation between the k-points): 69 s on 16 vCPUs (AMD EPYC)."]}}